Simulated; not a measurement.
{"formula": "Rb2Cu2ScS4", "space_group": "C2/m", "property": "electric field gradients and quadrupole couplings", "method": {"name": "r²SCAN", "program": "dft", "known_error": "In our tests on 74 crystals, 83 quadrupole couplings of various elements lay typically 10% from the measured ones, and within 25% four times in five, though small ones can be far off."}, "notes": ["The gradients are for atoms at rest. Vzz is the tensor's principal value of largest size. A coupling is the size of eQVzz/h, for the isotope's tabulated quadrupole moment Q (Stone, IAEA, INDC(NDS)-0833, 2021). A site's number counts its element's sites in the structure's order."], "caution": "Some of these results are doubtful; see the notes after them.", "structure": {"cell": {"a": 14.191, "b": 3.779, "c": 7.748, "beta": 107.87}, "sites": [["Rb", "4i", 0.1316, 0, 0.5524], ["Cu", "4i", 0.3184, 0, 0.0138], ["Sc", "2a", 0, 0, 0], ["S", "4i", 0.1961, 0, 0.1638], ["S", "4i", 0.4785, 0, 0.2149]], "relaxed_in": "r²SCAN", "starting_structure": "a calculated one from the Alexandria database"}, "values": {"sites": {"Rb": {"Vzz_1e21_V_per_m2": -5.16, "asymmetry": 0.12, "isotope": "87Rb", "quadrupole_coupling_size_MHz": 16.7, "highest_NQR_line_MHz": 8.35}, "Cu": {"Vzz_1e21_V_per_m2": -4.77, "asymmetry": 0.96, "Vzz_axis": "towards a neighbouring S", "isotope": "63Cu", "quadrupole_coupling_size_MHz": 25.3, "highest_NQR_line_MHz": 14.5}, "Sc": {"Vzz_1e21_V_per_m2": 2.31, "asymmetry": 0.17, "isotope": "45Sc", "quadrupole_coupling_size_MHz": 12.3, "highest_NQR_line_MHz": 2.62}, "S1": {"Vzz_1e21_V_per_m2": -6.74, "asymmetry": 0.45, "isotope": "33S", "quadrupole_coupling_size_MHz": 11.3, "highest_NQR_line_MHz": 5.84}, "S2": {"Vzz_1e21_V_per_m2": 3.53, "asymmetry": 0.28, "isotope": "33S", "quadrupole_coupling_size_MHz": 5.92, "highest_NQR_line_MHz": 3.0}}}, "ground_state": {"method": "r²SCAN", "program": "dft", "energy_above_hull_meV_per_atom": 4, "magnetic_order": "none"}, "notes_on_the_results": {"notes": ["By Löwdin's projections, Cu's d orbitals hold 9.69 electrons, and dxy + dx²−y² − (dxz + dyz)/2 − dz² is −0.09, with z along the axis of Vzz. These counts move charge from anions to cations, so they compare only between sites with like neighbours, and to about 0.03 electron. A positive imbalance makes Vzz more positive, but uneven p orbitals, which aren't counted, often outweigh it.", "At Rb, Sc, S1 and S2, a coarser mesh of k-points may change the gradient by up to a quarter, or by 0.04 × 10²¹ V/m² where it is small.", "Where the asymmetry is near 1, Vzz's sign and axis say little."]}, "run_times": {"this_property": ["r²SCAN single point with electric field gradients, 2 runs (9 atoms): 14 s (972 k-points) and 37 s (2,112 k-points) on 16 vCPUs.", "r²SCAN single point (9 atoms, 525 k-points): 14 s on 16 vCPUs (Intel Xeon).", "Together these used 17 vCPU-minutes."]}}